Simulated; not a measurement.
{"material": "amorphous Si₆₁Ca₃₉ oxide", "family": "silicate glasses and oxynitrides", "design": {"base": "Si", "second": "Ca", "second_percent": 39, "third": null, "third_percent": 0, "fourth": null, "fourth_percent": 0, "nitrogen": 0}, "nominal_atomic_percent": {"Ca": 14.94, "O": 61.69, "Si": 23.37}, "method": "One cell of this glass, which learned potentials quenched from the melt and DFT then relaxed. One cell's values scatter about the glass's. Springs kept the hot anions from pairing. So fast a quench leaves more disorder than a real glass has, and the composition may really crystallise or unmix. VASP then calculated the cells in r²SCAN+rVV10 at one k-point, without spin. A cell counts as relaxed if no force is over 0.15 eV/Å. A learned potential proposes how the ions follow a strain or a field, and directions in which it slides are pinned. That can leave one cell's modulus a fifth too high. The moduli are Voigt's averages, an upper bound. Neighbours are counted within 1.32 times the cation's usual distance to its three nearest anions, and their means are over the cations. The mean bond length averages each kind of bond's median. The formation energy is from the elements' crystals and molecules, whose runs had their own cutoff and k-meshes, with no correction. The electrons' responses are plain r²SCAN's. The spectrum is of independent electrons on a finer mesh, with the empty bands raised by HSE06's shift. Tauc's line is fitted where α is 30,000 to 200,000 per cm, and no gap is given where it ends well below the cells' lowest transitions. The index is at 633 nm, from ε∞ in a finite field, with that spectrum's dispersion.", "check_against_measurements": {"summary": "Against measurements on dense films and bulk glasses of oxides and oxynitrides, this method's mean error, and its root-mean-square error in a change, were: density 1% low and 5% (45 cases); Young's modulus 18% low and 21% (29 cases); index 1% high and 3% (34 cases); dielectric constant κ 3% low and 37% (76 cases); Tauc gap 13% low and 23% (31 cases, and 1 with no value). Over amorphous materials of all sorts, they were 1% high and 2% for 50 bond lengths, and 1% high and 13% for 53 coordination numbers. No formation energy or thermal conductivity was compared.", "properties": {"density": {"bar": "met", "least_change_taken_as_resolved": "12%"}, "Young's modulus": {"bar": "missed, with an error in a change of 21% (23% among films), against a bar of 11% and 64% for predicting no change", "least_change_taken_as_resolved": "26%"}, "refractive index": {"bar": "missed, with an error in a change of 4.1% among films, against a bar of 3.5% and 19% for predicting no change", "least_change_taken_as_resolved": "7%"}, "dielectric constant κ": {"bar": "missed, with an error in a change of 37% (45% among films), against a bar of 15% and 90% for predicting no change", "least_change_taken_as_resolved": "57%"}, "Tauc gap": {"bar": "missed, with an error in a change of 23%, against a bar of 9% and 39% for predicting no change", "least_change_taken_as_resolved": "26%"}, "mean bond length": {"bar": "missed, with an error in a change of 2.7% among films, against a bar of 2% and 22% for predicting no change", "least_change_taken_as_resolved": "4%"}, "mean coordination number": {"bar": "missed, with an error in a change of 13% (15% among films), against a bar of 10% and 69% for predicting no change", "least_change_taken_as_resolved": "17%"}}}, "atoms_in_the_cell": {"Ca": 15, "O": 61, "Si": 23}, "density_g_per_cm3": 2.659, "youngs_modulus_gpa": 66.548, "mean_coordination": 4.868, "mean_bond_length_angstrom": 2.013, "formation_energy_ev_per_atom": -3.151, "static_dielectric_constant": 8.169, "refractive_index": 1.594, "tauc_gap_ev": 6.61, "bulk_modulus_gpa": 49.644, "shear_modulus_gpa": 26.065, "electronic_dielectric_constant": 2.502, "hse06_gap_between_levels_at_gamma_ev": 5.287, "failures": [], "structure_from_the_learned_potential": {"cubic_cell_side_angstrom": 11.153, "positions_angstrom": {"Ca": [[5.1, 1.377, 10.073], [10.253, 4.592, 2.396], [7.222, 4.265, 11.146], [5.403, 2.188, 5.148], [8.529, 4.694, 6.271], [8.661, 1.513, 4.234], [11.109, 1.106, 7.069], [6.296, 6.859, 8.448], [4.182, 10.11, 6.8], [0.835, 8.748, 7.473], [3.785, 6.657, 6.83], [5.12, 10.121, 3.679], [8.162, 10.212, 7.06], [1.331, 2.576, 10.057], [8.695, 1.129, 10.587]], "O": [[2.07, 1.971, 2.492], [2.334, 6.039, 5.038], [9.224, 2.437, 6.549], [11.056, 4.798, 9.099], [2.041, 11.126, 0.822], [7.113, 1.049, 6.012], [9.253, 5.551, 11.143], [10.131, 7.254, 7.057], [4.386, 0.729, 1.916], [5.602, 7.862, 1.437], [1.66, 6.692, 7.932], [10.554, 2.326, 3.158], [9.731, 6.045, 4.67], [6.903, 3.304, 7.331], [1.915, 1.883, 7.813], [6.642, 1.473, 0.626], [3.746, 0.36, 4.915], [1.859, 10.579, 6.52], [8.359, 8.248, 5.341], [10.988, 8.525, 5.143], [5.005, 5.125, 7.808], [4.458, 2.571, 7.656], [2.39, 4.255, 8.479], [8.133, 7.918, 0.515], [1.393, 7.47, 3.092], [6.141, 9.538, 5.779], [0.05, 3.86, 0.375], [4.309, 8.284, 8.293], [1.407, 8.654, 0.826], [6.366, 6.26, 10.638], [8.994, 3.284, 10.095], [1.373, 10.399, 3.964], [10.363, 10.221, 7.986], [4.812, 10.74, 8.848], [8.127, 3.844, 2.153], [6.203, 8.002, 3.787], [5.607, 3.035, 2.58], [3.221, 2.123, 0.025], [1.14, 3.972, 3.951], [0.637, 4.651, 6.561], [6.035, 8.838, 10.25], [7.973, 8.366, 8.208], [9.753, 10.3, 10.707], [10.931, 1.112, 9.46], [3.524, 9.357, 10.69], [8.36, 5.8, 8.257], [1.139, 9.946, 9.696], [3.921, 6.734, 3.066], [6.556, 0.723, 3.286], [6.252, 5.556, 2.721], [3.319, 8.401, 4.995], [10.005, 7.513, 9.703], [9.997, 10.948, 4.888], [1.314, 1.573, 4.979], [7.849, 0.975, 8.492], [5.806, 3.397, 9.727], [6.152, 6.822, 6.13], [2.954, 3.686, 5.924], [10.641, 9.321, 2.706], [7.105, 3.715, 4.603], [10.565, 7.154, 1.3]], "Si": [[6.84, 4.068, 3.068], [2.144, 0.129, 5.107], [5.489, 6.957, 2.768], [5.576, 3.723, 8.207], [1.092, 5.225, 8.077], [2.716, 7.288, 4.017], [10.742, 10.649, 9.531], [4.65, 9.296, 9.516], [2.924, 1.247, 1.316], [2.023, 9.795, 11.053], [6.706, 8.082, 5.363], [2.896, 3.047, 7.461], [0.434, 8.21, 2.002], [9.081, 7.229, 8.344], [9.788, 7.433, 5.436], [0.923, 2.35, 3.578], [7.817, 1.917, 7.201], [10.972, 9.895, 4.2], [1.702, 4.581, 5.33], [10.14, 4.331, 10.419], [6.555, 7.69, 0.128], [9.491, 7.172, 0.058], [5.891, 1.491, 2.032]]}}, "structure_relaxed_by_dft": {"cubic_cell_side_angstrom": 11.156, "positions_angstrom": {"Ca": [[5.11, 1.38, 10.066], [10.256, 4.59, 2.382], [7.217, 4.264, 11.13], [5.41, 2.203, 5.17], [8.555, 4.684, 6.277], [8.661, 1.508, 4.261], [11.111, 1.098, 7.07], [6.304, 6.853, 8.44], [4.188, 10.114, 6.805], [0.841, 8.759, 7.473], [3.793, 6.666, 6.813], [5.149, 10.145, 3.7], [8.159, 10.218, 7.082], [1.342, 2.57, 10.051], [8.71, 1.14, 10.598]], "O": [[2.056, 1.961, 2.483], [2.334, 6.041, 5.029], [9.23, 2.43, 6.571], [11.067, 4.802, 9.099], [2.065, 11.115, 0.815], [7.11, 1.051, 6.027], [9.261, 5.541, 11.145], [10.137, 7.269, 7.066], [4.39, 0.738, 1.934], [5.605, 7.855, 1.435], [1.665, 6.703, 7.923], [10.541, 2.33, 3.162], [9.751, 6.039, 4.681], [6.906, 3.314, 7.328], [1.915, 1.881, 7.816], [6.637, 1.489, 0.622], [3.754, 0.371, 4.925], [1.859, 10.591, 6.526], [8.369, 8.249, 5.337], [11.0, 8.531, 5.149], [5.0, 5.132, 7.802], [4.46, 2.574, 7.644], [2.392, 4.26, 8.467], [8.126, 7.895, 0.523], [1.386, 7.481, 3.099], [6.154, 9.545, 5.794], [0.038, 3.832, 0.36], [4.329, 8.277, 8.285], [1.38, 8.653, 0.822], [6.364, 6.256, 10.625], [8.98, 3.292, 10.062], [1.38, 10.407, 3.966], [10.362, 10.222, 7.992], [4.782, 10.74, 8.863], [8.127, 3.868, 2.127], [6.204, 8.02, 3.79], [5.615, 3.044, 2.59], [3.234, 2.121, 0.022], [1.143, 3.972, 3.939], [0.635, 4.657, 6.555], [6.034, 8.843, 10.259], [7.973, 8.366, 8.22], [9.757, 10.302, 10.718], [10.929, 1.116, 9.465], [3.504, 9.302, 10.677], [8.371, 5.798, 8.264], [1.134, 9.952, 9.696], [3.915, 6.756, 3.068], [6.575, 0.733, 3.288], [6.25, 5.566, 2.761], [3.315, 8.411, 5.013], [10.012, 7.51, 9.714], [10.014, 10.96, 4.91], [1.31, 1.578, 4.978], [7.833, 0.978, 8.512], [5.798, 3.403, 9.723], [6.16, 6.823, 6.129], [2.95, 3.683, 5.913], [10.637, 9.329, 2.713], [7.145, 3.699, 4.6], [10.554, 7.148, 1.316]], "Si": [[6.854, 4.078, 3.07], [2.149, 0.137, 5.111], [5.487, 6.969, 2.778], [5.574, 3.729, 8.2], [1.093, 5.235, 8.073], [2.71, 7.304, 4.024], [10.744, 10.653, 9.536], [4.646, 9.284, 9.52], [2.929, 1.243, 1.316], [2.018, 9.782, 11.052], [6.716, 8.088, 5.364], [2.894, 3.047, 7.453], [0.42, 8.21, 2.009], [9.089, 7.233, 8.352], [9.8, 7.436, 5.441], [0.916, 2.349, 3.573], [7.815, 1.92, 7.218], [10.981, 9.903, 4.207], [1.7, 4.585, 5.319], [10.137, 4.323, 10.405], [6.55, 7.683, 0.125], [9.491, 7.162, 0.063], [5.896, 1.499, 2.038]]}}, "run_times": ["melt and quench on the learned potential PET-MAD-S 1.6 (with VASP's single points, to correct its pressure), 6 runs (99 to 102 atoms): 5,402 to 8,675 s each on 4 vCPUs (AMD EPYC).", "r²SCAN+rVV10 relaxation in VASP, 6 runs (99 to 102 atoms): 236 to 1,159 s each on 16 vCPUs (AMD EPYC, Intel Xeon).", "r²SCAN response to a field in VASP, 4 runs (99 to 102 atoms): 1,653 to 2,050 s each on 16 vCPUs (AMD EPYC).", "r²SCAN+rVV10 force constants in VASP, 4 runs (99 to 102 atoms): 532 to 876 s each on 16 vCPUs (AMD EPYC).", "r²SCAN+rVV10 elastic constants in VASP, 5 runs (99 to 102 atoms): 711 to 1,221 s each on 16 vCPUs (AMD EPYC, Intel Xeon).", "HSE06 levels in VASP, 4 runs (99 to 102 atoms): 136 to 216 s each on 16 vCPUs (AMD EPYC, Intel Xeon).", "r²SCAN optical spectrum in VASP, 4 runs (99 to 102 atoms): 484 to 942 s each on 16 vCPUs (AMD EPYC, Intel Xeon).", "r²SCAN+rVV10 elastic constants in VASP, with no result: 933 s on 16 vCPUs (AMD EPYC)."]}